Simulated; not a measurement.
{"formula": "Sc8CoGa2", "space_group": "C2/m", "property": "a calculation that gave no result", "of": {"calculation": "small strains"}, "method": {"name": "small strains, for the crystal as relaxed in r²SCAN", "program": "The DFT code for the ground state"}, "notes": ["The remaining notes are on the crystal's structure and ground state.", "r²SCAN puts the magnetic metals Cr, Fe and Co too low in energy beside many of their compounds, so one that has been made can seem unstable, most of all where that element is among its competing phases.", "r²SCAN can give a metal moments that are too large, or that the real one lacks, and can choose the wrong order."], "caution": "The crystal's structure or ground state is in some doubt; see the notes after the results.", "structure": {"cell": {"a": 16.616, "b": 4.752, "c": 12.399, "beta": 110.92}, "sites": [["Sc", "4i", 0.0904, 0, 0.9617], ["Sc", "4i", 0.0927, 0, 0.4762], ["Sc", "4i", 0.1418, 0, 0.2232], ["Sc", "4i", 0.1624, 0, 0.7406], ["Sc", "4i", 0.2916, 0, 0.0953], ["Sc", "4i", 0.3017, 0, 0.6041], ["Sc", "4i", 0.4757, 0, 0.3577], ["Sc", "4i", 0.4896, 0, 0.8566], ["Co", "4i", 0.0036, 0, 0.741], ["Ga", "4i", 0.3142, 0, 0.3841], ["Ga", "4i", 0.3351, 0, 0.9002]], "relaxed_in": "r²SCAN", "starting_structure": "a calculated one from the Alexandria database"}, "ground_state": {"method": "r²SCAN", "program": "dft", "energy_above_hull_meV_per_atom": 77, "magnetic_order": "antiferromagnetic"}, "notes_on_the_results": {"notes": ["A strained cell's calculation didn't finish.", "The remaining notes are on the crystal's structure and ground state.", "The crystal's relaxation began in space group C2/m with 11 atoms in the primitive cell, and didn't keep that symmetry.", "Against the structure on which the magnetic orders were first compared, the lowest one's relaxation strains the crystal by up to 1.1% and shifts atoms by up to 0.17 Å."]}, "run_times": {"this_calculation": ["r²SCAN relaxation in a fixed cell for the elastic constants, out of memory (44 atoms, 10×10×10 k-mesh, spin-polarised): 2.0 min on 16 vCPUs (Intel Xeon)."]}}